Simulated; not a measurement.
{"step": "Co(iPr-amd)2* → Co(iPr-amd)* + iPr-amd*", "covered_by": "Cl*, 8 in the cell, or 5.4 a nm²", "abbreviations": {"iPr-amd": "N,N'-diisopropylacetamidinate, C8H17N2"}, "face": "CoSi₂(111)", "about": "Part of a network of reactions for the thermal atomic layer deposition of CoSi2 on itself. The slab was cut from the crystal at rev-vdW-DF2's lattice (a = 5.349 Å), and is 10.7 Å thick, with its lowest 50% of atoms held and Si outermost. In rev-vdW-DF2 it had the lowest surface energy of 18 endings of 9 low-index faces that aren't polar, each in its smallest cell, at chemical potentials midway between those of the film's equilibria with its two neighbouring solids. In rev-vdW-DF2's tests of this slab with Cl, CO and an adatom, a finer k-mesh than the energies' moved an energy of adsorption by up to 0.02 eV (1.6%), a wider cell (where the site was the same) by 0.01 eV (1.2%), and more held layers by 0.09 eV (7.5%), where the percentages are of those energies' mean size.", "method": "Plane-wave PAW DFT in our DFT code. rev-vdW-DF2 made the structures and vibrations, from starts that learned potentials proposed, and r²SCAN+rVV10, optB88-vdW and RPBE are single points on those structures. optB88-vdW is close kin to rev-vdW-DF2, so their agreement shows little. RPBE has no dispersion, so it binds large fragments too weakly, to the slab and to each other. A star marks what is adsorbed. Energies are electronic, with no zero-point energy unless they say so. PET-MAD ran with D3 dispersion. The slab is Co48Si96, with its lowest 72 atoms held, in a cell of 1.49 nm² by 32.5 Å, with a dipole correction. Its k-mesh is 2×2 shifted for structures and 3×3 shifted for energies, which are extrapolated from a Gaussian smearing of 0.2 eV. Each energy had a search for lower electronic states. rev-vdW-DF2's also tested for a magnet, and the other methods have spin only where it found one. In a bond or a structure the slab's atoms are marked (s) and the layer's (l), and z is from the slab's highest atom under the layer alone. Atoms count as bonded within 1.22 times the sum of their covalent radii plus 0.1 Å, and hollows of different stacking aren't told apart. Wavenumbers are with the slab held still, so by the reduced mass the stretch of a bond to one of its atoms is too low, by up to about half where that atom is much the lighter. The layer is held still too, so the stretch of a heavy atom's bond to one of its light atoms can be several times too low. The layer's copies are spectators, and whatever the equation names is added to them. Every structure has that same count, which stay whole on the slab but are arranged anew, and its energy is taken against the layer alone, as its own search arranged it, which needn't be the lowest way. What is added can squeeze the spectators into the rest of a small cell, which can cost more than on a wide face at this coverage. Only a metal atom that is added, bare or in a complex, may bond to spectators, and not if one of its ligands is their like. Any other bond to one counts as another species, and so as another step. Whether such a layer would form, or last at a process's temperature, isn't tested here. Each reactant and product is at its lowest found, in a cell of its own with the whole layer. But Co(iPr-amd)2* was sought by landing the free molecule, so a lower form may lie behind a barrier. A path may pass through such a form, and the values still count from the given one.", "the_layer_alone_in_rev-vdW-DF2": {"copies_by_their_bonds": {"Cl to 1 Co and 1 Si": 7, "Cl to 1 Si": 1}}, "search": "The learned potential PET-MAD began 32 scans, tried tops in 112 further arrangements of the spectators, and refined the lowest. A further search put DFT's top on the clean face among the spectators. DFT tried only the lowest few paths, and a lower one may exist. Moves between sites, of the spectators too, are taken to be faster than the step.", "known_errors": ["Against 15 barriers of small molecules on Ru, Rh, Ir and NiAl, derived from measurements (three are those of functionals that match molecular beams, one of them RPBE), the mean absolute error was 0.41 eV (46% of the mean size) in rev-vdW-DF2, 0.50 (55%) in r²SCAN+rVV10, 0.35 (39%) in optB88-vdW and 0.16 (18%) in RPBE. On average rev-vdW-DF2 put the 7 from the gas 0.56 eV (77%) too low, the 5 splittings on the surface 0.29 eV (31%) too low and the 3 recombinations 0.28 eV (22%) too high. In rev-vdW-DF2, 29 differences between them of over 0.2 eV (0.87 on average) were 58% off, and 86% had the right sign. So rev-vdW-DF2 missed our pass mark (0.2 eV and 25%, with differences under 50% off and 85% right in sign). RPBE met it. Trends between faces are barely tested. No measured case had a halogen, a precursor or a large ligand, or was on Mo or a silicide.", "In all 26 whole reactions that were checked against tabulated enthalpies (of metal halides, carbonyls and RuO₄), all four methods put the way from the gaseous precursor to the film too far uphill, by a mean 1.6 to 1.9 eV a molecule (47% to 57% of the mean size). Their spread doesn't show this error, and how it's shared among the steps is unknown.", "That check is of clean faces. Among spectators only two values were checked, water's binding among O on Ru and CO's barrier to burning among O on Rh (with 0.44 of a layer, against the measured 0.5), and the mean absolute error was 0.18 eV (20% of the mean size) in rev-vdW-DF2, 0.33 (37%) in r²SCAN+rVV10, 0.18 (21%) in optB88-vdW and 0.27 (30%) in RPBE. These are too few for a pass.", "A lower arrangement may exist. A fragment that is no step's reactant has seldom had such a start.", "Of 161 random states and tops on covered faces, a search twice as long from another seed found one lower by over 0.1 eV for 29 (18%), by 1.12 eV at most, and only a higher one for 25. It found one for 1 of the 2 that had none.", "In 14 random cases with no spin in the narrower cells, VASP's r²SCAN+rVV10 gave the saddles' heights over their two ends within 0.008 eV of this program's on average (1.0% of their mean size), and 0.04 eV at worst."], "outcome": "The top is a saddle that was converged on DFT's forces, with a negative curvature along its mode. DFT relaxations from its two sides gave the structures before and after it. Those could stop at 0.05 eV/Å, so either may be a shelf and no true minimum.", "top_above_the_reactants_eV": {"covered": {"rev-vdW-DF2": 2.33, "r²SCAN+rVV10": 2.44, "optB88-vdW": 2.31, "RPBE": 3.52, "range": "1.21 eV, 46% of their mean size (0.13 eV without RPBE)"}}, "top_above_the_free_molecule_eV": {"covered": {"rev-vdW-DF2": 0.19, "r²SCAN+rVV10": 0.99, "optB88-vdW": -0.55, "RPBE": 3.05, "range": "3.60 eV, 301% of their mean size (1.54 eV without RPBE)", "signs": "differ"}}, "rates": {"about": "By transition-state theory, at kT/h over the highest in free energy of the top and the two sides, with no tunnelling, diffusion or count of equivalent paths. Where two fragments meet, a constant is per site, and is to be multiplied by both coverages. The adsorbate's atoms vibrate harmonically on a rigid slab, with imaginary modes and those under 50 cm⁻¹ raised to that, which understates the entropy of what is loosely bound. They leave out the layer's own vibrations and the entropy of its arrangements. The products apart have no energy here, so no rise to them is counted.", "°C": [200, 300, 400], "forward": {"rev-vdW-DF2_zero_point_change_to_the_top_eV": -0.04, "rev-vdW-DF2_prefactor_over_the_top_at_300_°C_per_s": "1.1e+11", "log10_rate_constant_per_s": {"rev-vdW-DF2": [-13.3, -9.1, -6.1], "r²SCAN+rVV10": [-14.5, -10.1, -6.9], "optB88-vdW": [-13.1, -8.9, -6.0], "RPBE": [-26.0, -19.6, -15.0], "range": [12.9, 10.7, 9.0], "range_without_RPBE": [1.4, 1.2, 0.9]}}, "from_the_gas": {"about": "Of an ideal gas that is trapped at every collision, and then either leaves or takes this step, on 15 sites a nm². It assumes a free way to where the path begins, which may be a ready hole in the layer, so the real chance may be orders of magnitude lower.", "collisions_per_site_and_s_at_10_Pa": [4400.0, 4000.0, 3700.0], "log10_chance_per_collision_if_the_way_in_is_free": {"rev-vdW-DF2": [-10.7, -10.2, -9.9], "r²SCAN+rVV10": [-19.3, -17.3, -15.9], "optB88-vdW": [-2.9, -3.8, -4.4], "RPBE": [-41.2, -35.4, -31.3], "range": [38.3, 31.6, 26.9], "range_without_RPBE": [16.4, 13.5, 11.5]}}}, "in_rev-vdW-DF2": {"apart": {"Co(iPr-amd)2*": "it lies clear of the slab"}, "along_the_path": {"before": {"eV_against_the_top_on_the_structures_mesh": -2.31, "parting_Co1–N18_Å": 1.9, "bonded": "it lies clear of the slab"}, "top": {"eV_against_the_top_on_the_structures_mesh": 0.0, "parting_Co1–N18_Å": 2.77, "bonded": "Co to 1 Si; Co to a spectator's Cl"}, "after": {"eV_against_the_top_on_the_structures_mesh": -0.96, "parting_Co1–N18_Å": 6.0, "bonded": "Co to 1 Co and 2 Si"}}, "at_the_top": {"bonds_to_the_slab_Å": {"Co1–Si(s)": [2.41]}, "own_bonds_Å": {"C2–C6": 1.52, "C6–N7": 1.32, "N7–C8": 1.45, "C8–C10": 1.53, "C8–C14": 1.54, "C6–N18": 1.36, "N18–C19": 1.45, "C19–C21": 1.54, "C19–C25": 1.51, "Co1–C33": 2.34, "C29–C33": 1.5, "Co1–N34": 1.92, "C33–N34": 1.33, "N34–C35": 1.47, "C35–C37": 1.53, "C35–C41": 1.54, "Co1–N45": 1.89, "C33–N45": 1.34, "N45–C46": 1.47, "C46–C48": 1.53, "C46–C52": 1.53}, "bader_charge_e": 0.45, "bader_charges_e": {"Co1": 0.72, "C2": -0.01, "C6": 0.99, "N7": -1.0, "C8": 0.36, "C10": 0.03, "C14": 0.03, "N18": -0.96, "C19": 0.35, "C21": 0.02, "C25": 0.02, "C29": 0.02, "C33": 1.0, "N34": -1.06, "C35": 0.35, "C37": 0.0, "C41": 0.02, "N45": -1.04, "C46": 0.34, "C48": 0.0, "C52": 0.01}, "work_function_eV": {"the_layer_alone": 5.09, "with_it": 4.56}, "moment_of_the_cell_μB": 0.94, "wavenumbers_cm-1": "72i 42 49 50 60 63 74 76 83 85 99 101 107 113 115 121 128 146 153 164 174 178 192 193 222 230 234 239 241 247 254 262 284 289 290 307 308 322 358 372 378 408 410 430 432 439 448 461 479 505 554 569 600 605 686 768 787 794 806 859 862 895 900 902 911 911 919 929 933 934 942 978 982 990 1002 1003 1055 1078 1081 1084 1090 1105 1120 1123 1125 1141 1142 1163 1166 1209 1248 1278 1286 1290 1297 1312 1326 1328 1336 1339 1342 1343 1347 1351 1358 1365 1367 1377 1393 1395 1408 1417 1423 1425 1427 1431 1434 1435 1439 1440 1441 1442 1443 1448 1449 1450 1455 1463 1466 1468 1498 2712 2848 2890 2916 2934 2935 2940 2942 2943 2946 2954 2957 2977 2989 2995 3002 3003 3007 3009 3012 3013 3014 3015 3020 3022 3022 3023 3034 3037 3042 3050 3053 3060 3107", "to_the_nearest_spectators_Å": ["Co1–Cl(l) 2.31", "H26–Cl(l) 2.53", "H44–Cl(l) 2.54"], "structure_Å": "Co1 0.00 0.00 2.40; C2 2.71 3.75 3.68; H3 3.48 3.36 3.01; H4 3.22 4.28 4.50; H5 2.14 4.51 3.11; C6 1.76 2.69 4.19; N7 0.69 3.00 4.91; C8 0.52 4.36 5.39; H9 1.05 5.10 4.75; C10 -0.96 4.73 5.41; H11 -1.52 4.06 6.08; H12 -1.08 5.76 5.76; H13 -1.40 4.66 4.40; C14 1.12 4.45 6.80; H15 0.63 3.72 7.46; H16 0.98 5.46 7.21; H17 2.20 4.22 6.79; N18 1.90 1.37 3.87; C19 3.19 0.93 3.38; H20 3.47 1.52 2.47; C21 4.31 1.11 4.43; H22 5.24 0.67 4.05; H23 4.02 0.59 5.35; H24 4.50 2.17 4.68; C25 3.12 -0.53 2.99; H26 3.96 -0.79 2.34; H27 3.16 -1.18 3.86; H28 2.19 -0.75 2.43; C29 -2.25 -1.56 5.06; H30 -2.52 -2.62 4.91; H31 -3.16 -0.98 5.17; H32 -1.68 -1.49 5.99; C33 -1.43 -1.09 3.90; N34 -0.22 -1.53 3.55; C35 0.67 -2.30 4.43; H36 1.52 -2.57 3.79; C37 1.20 -1.46 5.61; H38 2.04 -1.99 6.09; H39 1.53 -0.47 5.28; H40 0.42 -1.32 6.37; C41 0.05 -3.61 4.94; H42 -0.48 -3.48 5.89; H43 0.85 -4.34 5.10; H44 -0.64 -4.04 4.20; N45 -1.78 -0.15 3.01; C46 -2.78 0.90 3.24; H47 -2.67 1.58 2.37; C48 -2.54 1.73 4.50; H49 -3.19 2.61 4.49; H50 -2.77 1.15 5.41; H51 -1.49 2.06 4.57; C52 -4.20 0.34 3.16; H53 -4.52 -0.18 4.07; H54 -4.30 -0.36 2.32; H55 -4.90 1.17 2.99; Si(s) -0.09 -1.08 0.25; Cl(l) -0.12 2.26 1.93; Cl(l) 6.38 -1.45 1.99; Cl(l) -0.10 -5.12 1.97"}}, "notes": ["Each method takes the free molecule at its own lowest spin, with 1 unpaired electron in rev-vdW-DF2, but 3 in r²SCAN+rVV10 and 3 in RPBE. On the surface they all began from rev-vdW-DF2's spin, so one that favours another may bind it too weakly, by up to several tenths of an eV.", "Co(iPr-amd)2* is bound differently on the clean face (Co to 1 Co and 1 Si; N to 1 Si (×2)), so the two faces' values are of unlike states."], "doubts": ["Some of these results are doubtful; see the notes after them."], "notes_on_the_results": {"doubts": ["Co(iPr-amd)2* has no bond to the surface, but a Bader charge of +0.55 e in rev-vdW-DF2. The energy of such a transfer of charge depends on the cell's area, and these functionals tend to overstate it."]}, "run_times": ["a search for a fragment's layers with the learned potential PET-MAD (168 atoms): 7,749 s on 16 vCPUs (AMD EPYC).", "anneals by molecular dynamics, and relaxations with a learned potential, and not DFT (152 atoms): 114 s on one shared H100.", "relaxations with a learned potential, and not DFT (152 atoms): 2 s on one shared H100.", "rev-vdW-DF2 relaxation of a slab in our DFT code, 4 runs (152 atoms): 108 to 217 s each on 16 vCPUs (AMD EPYC, Intel Xeon).", "rev-vdW-DF2 single point on a slab in our DFT code, with a search for lower electronic states, 3 runs (152 atoms): 64 to 1,199 s each on 16 vCPUs (AMD EPYC, Intel Xeon).", "a search for a fragment's poses with the learned potential PET-MAD (199 atoms): 2,814 s on 16 vCPUs (AMD EPYC).", "a search for a step's saddles with the learned potential PET-MAD, 3 runs (199 to 207 atoms): 2,833 to 6,967 s each on 16 vCPUs (Intel Xeon).", "a search for a fragment's poses among spectators with the learned potential PET-MAD (207 atoms): 1,291 s on 16 vCPUs (AMD EPYC).", "rev-vdW-DF2 search for a saddle and its ends in our DFT code, with the learned potential PET-MAD choosing the steps (207 atoms): 7,951 s on 16 vCPUs (Intel Xeon).", "r²SCAN+rVV10 single point on a slab in our DFT code, with a search for lower electronic states (152 atoms): 418 s on 16 vCPUs (AMD EPYC).", "optB88-vdW single point on a slab in our DFT code, with a search for lower electronic states (152 atoms): 128 s on 16 vCPUs (AMD EPYC).", "RPBE single point on a slab in our DFT code, with a search for lower electronic states (152 atoms): 98 s on 16 vCPUs (AMD EPYC).", "rev-vdW-DF2 single point on a slab in our DFT code, with a search for lower electronic states (207 atoms): 923 s on 32 vCPUs (AMD EPYC).", "r²SCAN+rVV10 single point on a slab in our DFT code, with a search for lower electronic states (207 atoms): 1,415 s on 32 vCPUs (AMD EPYC).", "optB88-vdW single point on a slab in our DFT code, with a search for lower electronic states (207 atoms): 678 s on 32 vCPUs (AMD EPYC).", "RPBE single point on a slab in our DFT code, with a search for lower electronic states (207 atoms): 406 s on 32 vCPUs (AMD EPYC).", "rev-vdW-DF2 force constants of an adsorbate by finite differences in our DFT code, 10 runs (207 atoms): 1,708 to 7,127 s each on 16 vCPUs (AMD EPYC, Intel Xeon)."]}